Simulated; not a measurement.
{"series": "Core levels after adsorption of compounds of Zr on bare cubic TaN(100), distorted", "what_changes": "the ligands", "about": "These values are gathered from the members' own records, and the series may have further members that aren't given here. A pair of members is compared in the methods that have both. The methods disagree on it if two put it in opposite orders, each by more than any stated margin, and it's otherwise too close to tell if one is within that margin. Signs are counted likewise. A percentage is null where the mean size is within the margin. Agreement between methods doesn't show that they're right.", "quantities": [{"quantity": "Zr 3d5/2 binding energy from the Fermi level, in eV", "methods_and_checks": ["Plane-wave PAW DFT in VASP 6.6.1, as the difference of total energies with and without a core hole, corrected on a surface for the hole's periodic images. Each functional takes the same structure, which r²SCAN+rVV10 in our DFT code relaxed, mostly from a learned potential's proposal. Each element's binding energies are tied to one measured line, so the functionals' agreement on their size shows little, and it's their changes between members that test them. The runs have a frozen core, and on our test molecules r²SCAN's 2p shifts of Al, Si, P and S were on average 6 to 7% larger than all-electron PySCF's, by up to 0.6 eV, and some metals' were off by as large a share or more. A small shift whose initial- and final-state parts nearly cancel can be off by a larger one. A member with unlike atoms of an element gives the sort that its note names. Unless the quantity names an element, that atom can be of another element from one member to the next, as the one that binds comes first. Outside metals each face has its own zero, its vacuum level, so a change of binding energy between faces includes that of their potentials, and spectra wouldn't show it as it stands. Members can differ in their site and coverage, and their own records have the known errors."], "members": [{"member": "ZrCl4", "note": "3d5/2 of Zr in ZrCl4, bonded to 4 Cl, and to N and 2 Ta of the surface; its own record has a doubt; its sort is unchecked against measurements. Here the slab is probably too thin or too distorted, so Ta's lines may be off by 0.8 eV, which can be most of a shift, and others are less sure.", "r²SCAN": 179.97, "RPBE": 179.88, "PBEsol": 179.87}, {"member": "ZrCp(NMe2)3", "note": "3d5/2 of Zr in ZrCp(NMe2)3, bonded to 3 N and 5 C, and to N of the surface; its own record has a doubt; its sort is unchecked against measurements. Here the slab is probably too thin or too distorted, so Ta's lines may be off by 0.8 eV, which can be most of a shift, and others are less sure.", "r²SCAN": 180.54, "RPBE": 180.44, "PBEsol": 180.4}, {"member": "Zr(NEtMe)4", "note": "3d5/2 of Zr in Zr(NEtMe)4, bonded to 4 N, and to N of the surface; its own record has a doubt; its sort is unchecked against measurements. Here the slab is probably too thin or too distorted, so Ta's lines may be off by 0.8 eV, which can be most of a shift, and others are less sure.", "r²SCAN": 180.53, "RPBE": 180.39, "PBEsol": 180.31}], "agreement": {"margin": 0.1, "all methods": {"on_each_member's_sign": {"agree": 3, "disagree": 0}, "on_each_pair's_order": {"agree": 2, "disagree": 0, "too_close_to_tell": 1}}, "RPBE against r²SCAN": {"on_each_member's_sign": {"agree": 3, "disagree": 0}, "on_each_pair's_order": {"agree": 2, "disagree": 0, "too_close_to_tell": 1}, "mean_difference": -0.11, "mean_absolute_difference_as_percent_of_the_mean_size": 0.1, "mean_absolute_difference_in_changes_between_members_as_percent_of_their_mean_size": 8.8}, "PBEsol against r²SCAN": {"on_each_member's_sign": {"agree": 3, "disagree": 0}, "on_each_pair's_order": {"agree": 2, "disagree": 0, "too_close_to_tell": 1}, "mean_difference": -0.153, "mean_absolute_difference_as_percent_of_the_mean_size": 0.1, "mean_absolute_difference_in_changes_between_members_as_percent_of_their_mean_size": 21.1}}}, {"quantity": "shift of the named atom's line from the free molecule's, in eV", "methods_and_checks": ["Plane-wave PAW DFT in VASP 6.6.1, as the difference of total energies with and without a core hole, corrected on a surface for the hole's periodic images. Each functional takes the same structure, which r²SCAN+rVV10 in our DFT code relaxed, mostly from a learned potential's proposal. Each element's binding energies are tied to one measured line, so the functionals' agreement on their size shows little, and it's their changes between members that test them. The runs have a frozen core, and on our test molecules r²SCAN's 2p shifts of Al, Si, P and S were on average 6 to 7% larger than all-electron PySCF's, by up to 0.6 eV, and some metals' were off by as large a share or more. A small shift whose initial- and final-state parts nearly cancel can be off by a larger one. A member with unlike atoms of an element gives the sort that its note names. Unless the quantity names an element, that atom can be of another element from one member to the next, as the one that binds comes first. Outside metals each face has its own zero, its vacuum level, so a change of binding energy between faces includes that of their potentials, and spectra wouldn't show it as it stands. Members can differ in their site and coverage, and their own records have the known errors."], "members": [{"member": "ZrCl4", "note": "3d5/2 of Zr in ZrCl4, bonded to 4 Cl, and to N and 2 Ta of the surface; counted from free ZrCl4's Zr bonded to 4 Cl; its own record has a doubt; its sort is unchecked against measurements. Here the slab is probably too thin or too distorted, so Ta's lines may be off by 0.8 eV, which can be most of a shift, and others are less sure.", "r²SCAN": -6.1, "RPBE": -5.93, "PBEsol": -5.6}, {"member": "ZrCp(NMe2)3", "note": "3d5/2 of Zr in ZrCp(NMe2)3, bonded to 3 N and 5 C, and to N of the surface; counted from free ZrCp(NMe2)3's Zr bonded to 3 N and 5 C; its own record has a doubt; its sort is unchecked against measurements. Here the slab is probably too thin or too distorted, so Ta's lines may be off by 0.8 eV, which can be most of a shift, and others are less sure.", "r²SCAN": -1.64, "RPBE": -1.64, "PBEsol": -1.3}, {"member": "Zr(NEtMe)4", "note": "3d5/2 of Zr in Zr(NEtMe)4, bonded to 4 N, and to N of the surface; counted from free Zr(NEtMe)4's Zr bonded to 4 N; its own record has a doubt; its sort is unchecked against measurements. Here the slab is probably too thin or too distorted, so Ta's lines may be off by 0.8 eV, which can be most of a shift, and others are less sure.", "r²SCAN": -1.34, "RPBE": -1.38, "PBEsol": -1.07}], "agreement": {"margin": 0.1, "all methods": {"on_each_member's_sign": {"agree": 3, "disagree": 0}, "on_each_pair's_order": {"agree": 3, "disagree": 0}}, "RPBE against r²SCAN": {"on_each_member's_sign": {"agree": 3, "disagree": 0}, "on_each_pair's_order": {"agree": 3, "disagree": 0}, "mean_difference": 0.0433, "mean_absolute_difference_as_percent_of_the_mean_size": 2.3, "mean_absolute_difference_in_changes_between_members_as_percent_of_their_mean_size": 4.4}, "PBEsol against r²SCAN": {"on_each_member's_sign": {"agree": 3, "disagree": 0}, "on_each_pair's_order": {"agree": 3, "disagree": 0}, "mean_difference": 0.37, "mean_absolute_difference_as_percent_of_the_mean_size": 12.2, "mean_absolute_difference_in_changes_between_members_as_percent_of_their_mean_size": 4.8}}}, {"quantity": "shift from the substrate's own line, of a surface atom that the species has changed, in eV", "methods_and_checks": ["Plane-wave PAW DFT in VASP 6.6.1, as the difference of total energies with and without a core hole, corrected on a surface for the hole's periodic images. Each functional takes the same structure, which r²SCAN+rVV10 in our DFT code relaxed, mostly from a learned potential's proposal. Each element's binding energies are tied to one measured line, so the functionals' agreement on their size shows little, and it's their changes between members that test them. The runs have a frozen core, and on our test molecules r²SCAN's 2p shifts of Al, Si, P and S were on average 6 to 7% larger than all-electron PySCF's, by up to 0.6 eV, and some metals' were off by as large a share or more. A small shift whose initial- and final-state parts nearly cancel can be off by a larger one. A member with unlike atoms of an element gives the sort that its note names. Unless the quantity names an element, that atom can be of another element from one member to the next, as the one that binds comes first. Outside metals each face has its own zero, its vacuum level, so a change of binding energy between faces includes that of their potentials, and spectra wouldn't show it as it stands. Members can differ in their site and coverage, and their own records have the known errors."], "members": [{"member": "ZrCl4", "note": "4f7/2 of surface Ta bonded to 5 N, and to Cl and Zr of the species; its own record has a doubt; its sort is unchecked against measurements. Here the slab is probably too thin or too distorted, so Ta's lines may be off by 0.8 eV, which can be most of a shift, and others are less sure.", "r²SCAN": -0.2, "RPBE": -0.2, "PBEsol": -0.2}, {"member": "ZrCp(NMe2)3", "note": "4f7/2 of surface Ta bonded to 5 N, and to N of the species; its own record has a doubt; its sort is unchecked against measurements. Here the slab is probably too thin or too distorted, so Ta's lines may be off by 0.8 eV, which can be most of a shift, and others are less sure.", "r²SCAN": -0.08, "RPBE": -0.13, "PBEsol": -0.14}, {"member": "Zr(NEtMe)4", "note": "4f7/2 of surface Ta bonded to 5 N, and to N of the species; its own record has a doubt; its sort is unchecked against measurements. Here the slab is probably too thin or too distorted, so Ta's lines may be off by 0.8 eV, which can be most of a shift, and others are less sure.", "r²SCAN": -0.06, "RPBE": -0.1, "PBEsol": -0.11}], "agreement": {"margin": 0.1, "all methods": {"on_each_member's_sign": {"agree": 1, "disagree": 0, "too_close_to_tell": 2}, "on_each_pair's_order": {"agree": 0, "disagree": 0, "too_close_to_tell": 3}}, "RPBE against r²SCAN": {"on_each_member's_sign": {"agree": 1, "disagree": 0, "too_close_to_tell": 2}, "on_each_pair's_order": {"agree": 0, "disagree": 0, "too_close_to_tell": 3}, "mean_difference": -0.03, "mean_absolute_difference_as_percent_of_the_mean_size": 26.5, "mean_absolute_difference_in_changes_between_members_as_percent_of_their_mean_size": null}, "PBEsol against r²SCAN": {"on_each_member's_sign": {"agree": 1, "disagree": 0, "too_close_to_tell": 2}, "on_each_pair's_order": {"agree": 0, "disagree": 0, "too_close_to_tell": 3}, "mean_difference": -0.0367, "mean_absolute_difference_as_percent_of_the_mean_size": 32.4, "mean_absolute_difference_in_changes_between_members_as_percent_of_their_mean_size": null}}}, {"quantity": "N 1s binding energy from the Fermi level, in eV", "methods_and_checks": ["Plane-wave PAW DFT in VASP 6.6.1, as the difference of total energies with and without a core hole, corrected on a surface for the hole's periodic images. Each functional takes the same structure, which r²SCAN+rVV10 in our DFT code relaxed, mostly from a learned potential's proposal. Each element's binding energies are tied to one measured line, so the functionals' agreement on their size shows little, and it's their changes between members that test them. The runs have a frozen core, and on our test molecules r²SCAN's 2p shifts of Al, Si, P and S were on average 6 to 7% larger than all-electron PySCF's, by up to 0.6 eV, and some metals' were off by as large a share or more. A small shift whose initial- and final-state parts nearly cancel can be off by a larger one. A member with unlike atoms of an element gives the sort that its note names. Unless the quantity names an element, that atom can be of another element from one member to the next, as the one that binds comes first. Outside metals each face has its own zero, its vacuum level, so a change of binding energy between faces includes that of their potentials, and spectra wouldn't show it as it stands. Members can differ in their site and coverage, and their own records have the known errors."], "members": [{"member": "ZrCp(NMe2)3", "note": "1s of N in ZrCp(NMe2)3, bonded to 2 C and Zr, and to Ta of the surface; the mean of 2 at 399.10 and 1 at 399.65 in r²SCAN; its own record has a doubt; its sort is unchecked against measurements. Here the slab is probably too thin or too distorted, so Ta's lines may be off by 0.8 eV, which can be most of a shift, and others are less sure.", "r²SCAN": 399.29, "RPBE": 399.23, "PBEsol": 399.33}, {"member": "Zr(NEtMe)4", "note": "1s of N in Zr(NEtMe)4, bonded to 2 C and Zr, and to Ta of the surface; the mean of 2 at 399.07 and 1 at 399.56 in r²SCAN; its own record has a doubt; its sort is unchecked against measurements. Here the slab is probably too thin or too distorted, so Ta's lines may be off by 0.8 eV, which can be most of a shift, and others are less sure. With a hole in every cell the work function is under 2 eV, so the species probably draws too many electrons.", "r²SCAN": 399.24, "RPBE": 399.18, "PBEsol": 399.28}], "agreement": {"margin": 0.1, "all methods": {"on_each_member's_sign": {"agree": 2, "disagree": 0}, "on_each_pair's_order": {"agree": 0, "disagree": 0, "too_close_to_tell": 1}}, "RPBE against r²SCAN": {"on_each_member's_sign": {"agree": 2, "disagree": 0}, "on_each_pair's_order": {"agree": 0, "disagree": 0, "too_close_to_tell": 1}, "mean_difference": -0.06, "mean_absolute_difference_as_percent_of_the_mean_size": 0.0, "mean_absolute_difference_in_changes_between_members_as_percent_of_their_mean_size": null}, "PBEsol against r²SCAN": {"on_each_member's_sign": {"agree": 2, "disagree": 0}, "on_each_pair's_order": {"agree": 0, "disagree": 0, "too_close_to_tell": 1}, "mean_difference": 0.04, "mean_absolute_difference_as_percent_of_the_mean_size": 0.0, "mean_absolute_difference_in_changes_between_members_as_percent_of_their_mean_size": null}}}, {"quantity": "C 1s binding energy from the Fermi level, in eV", "methods_and_checks": ["Plane-wave PAW DFT in VASP 6.6.1, as the difference of total energies with and without a core hole, corrected on a surface for the hole's periodic images. Each functional takes the same structure, which r²SCAN+rVV10 in our DFT code relaxed, mostly from a learned potential's proposal. Each element's binding energies are tied to one measured line, so the functionals' agreement on their size shows little, and it's their changes between members that test them. The runs have a frozen core, and on our test molecules r²SCAN's 2p shifts of Al, Si, P and S were on average 6 to 7% larger than all-electron PySCF's, by up to 0.6 eV, and some metals' were off by as large a share or more. A small shift whose initial- and final-state parts nearly cancel can be off by a larger one. A member with unlike atoms of an element gives the sort that its note names. Unless the quantity names an element, that atom can be of another element from one member to the next, as the one that binds comes first. Outside metals each face has its own zero, its vacuum level, so a change of binding energy between faces includes that of their potentials, and spectra wouldn't show it as it stands. Members can differ in their site and coverage, and their own records have the known errors."], "members": [{"member": "ZrCp(NMe2)3", "note": "1s of C in ZrCp(NMe2)3, bonded to 3 H and N; its own record has a doubt; its sort is unchecked against measurements. Here the slab is probably too thin or too distorted, so Ta's lines may be off by 0.8 eV, which can be most of a shift, and others are less sure.", "r²SCAN": 286.14, "RPBE": 286.02, "PBEsol": 285.92}, {"member": "Zr(NEtMe)4", "note": "1s of C in Zr(NEtMe)4, bonded to 3 H and N; its own record has a doubt; its sort is unchecked against measurements. Here the slab is probably too thin or too distorted, so Ta's lines may be off by 0.8 eV, which can be most of a shift, and others are less sure. With a hole in every cell the work function is under 2 eV, so the species probably draws too many electrons.", "r²SCAN": 286.42, "RPBE": 286.3, "PBEsol": 286.18}], "agreement": {"margin": 0.1, "all methods": {"on_each_member's_sign": {"agree": 2, "disagree": 0}, "on_each_pair's_order": {"agree": 1, "disagree": 0}}, "RPBE against r²SCAN": {"on_each_member's_sign": {"agree": 2, "disagree": 0}, "on_each_pair's_order": {"agree": 1, "disagree": 0}, "mean_difference": -0.12, "mean_absolute_difference_as_percent_of_the_mean_size": 0.0, "mean_absolute_difference_in_changes_between_members_as_percent_of_their_mean_size": 0.0}, "PBEsol against r²SCAN": {"on_each_member's_sign": {"agree": 2, "disagree": 0}, "on_each_pair's_order": {"agree": 1, "disagree": 0}, "mean_difference": -0.23, "mean_absolute_difference_as_percent_of_the_mean_size": 0.1, "mean_absolute_difference_in_changes_between_members_as_percent_of_their_mean_size": 7.1}}}]}